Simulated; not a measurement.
{"material": "amorphous Zn₆₁In₁₇Ga₁₃Mg₉ oxide", "family": "amorphous oxide semiconductors", "design": {"base": "Zn", "second": "Ga", "second_percent": 13, "third": "Mg", "third_percent": 9, "fourth": "In", "fourth_percent": 17}, "nominal_atomic_percent": {"Ga": 6.05, "In": 7.91, "Mg": 4.19, "O": 53.49, "Zn": 28.37}, "method": "The learned potential PET-MAD-S 1.6 cooled 6 melts of about 100 atoms (starting temperature 2400 to 3200 K) at 53 to 71 K/ps, with its pressure corrected to DFT's, to 45% of their starting temperature, and then to 300 K in a few ps. r²SCAN+rVV10 then relaxed each glass's atoms and volume at 0 K. Springs kept the hot anions from pairing. So fast a quench leaves more disorder than a real glass has, and the composition may really crystallise or unmix. VASP then calculated the cells in r²SCAN+rVV10 at one k-point, without spin. A cell counts as relaxed if no force is over 0.15 eV/Å. A learned potential proposes how the ions follow a strain or a field, and directions in which it slides are pinned. That can leave one cell's modulus a fifth too high. The moduli are Voigt's averages, an upper bound. Neighbours are counted within 1.32 times the cation's usual distance to its three nearest anions, and their means are over the cations. The mean bond length averages each kind of bond's median. The formation energy is from the elements' crystals and molecules, whose runs had their own cutoff and k-meshes, with no correction. The electrons' responses are plain r²SCAN's. ε∞ is from our DFT code, by perturbation theory on a 3×3×3 mesh, with the cells as VASP had relaxed them. The ions' part of κ is VASP's, with Born charges from a finite field at one k-point. The spectrum is VASP's, of independent electrons on a 3×3×3 mesh, with the empty bands raised by HSE06's shift. Tauc's line is fitted where α is 30,000 to 200,000 per cm, and no gap is given where it ends well below the cells' lowest transitions. The index is at 633 nm, from our DFT code's ε∞, with that spectrum's dispersion.", "check_against_measurements": {"summary": "Against measurements on dense films and bulk glasses of oxides and oxynitrides, this method's mean error, and its root-mean-square error in a change, were: density 1% low and 5% (45 cases); Young's modulus 18% low and 21% (29 cases); index 1% high and 3% (34 cases); dielectric constant κ 3% low and 37% (76 cases); Tauc gap 13% low and 23% (31 cases, and 1 with no value). Over amorphous materials of all sorts, they were 1% high and 2% for 50 bond lengths, and 1% high and 13% for 53 coordination numbers. No formation energy or thermal conductivity was compared. Those cases had ε∞ from VASP's finite field at one k-point, so the index and κ with our DFT code's ε∞ haven't been compared with measurements.", "properties": {"density": {"bar": "met", "least_change_taken_as_resolved": "12%"}, "Young's modulus": {"bar": "missed, with an error in a change of 21% (23% among films), against a bar of 11% and 64% for predicting no change", "least_change_taken_as_resolved": "26%"}, "refractive index": {"bar": "missed, with an error in a change of 4.1% among films, against a bar of 3.5% and 19% for predicting no change", "least_change_taken_as_resolved": "7%"}, "dielectric constant κ": {"bar": "missed, with an error in a change of 37% (45% among films), against a bar of 15% and 90% for predicting no change", "least_change_taken_as_resolved": "57%"}, "mean bond length": {"bar": "missed, with an error in a change of 2.7% among films, against a bar of 2% and 22% for predicting no change", "least_change_taken_as_resolved": "4%"}, "mean coordination number": {"bar": "missed, with an error in a change of 13% (15% among films), against a bar of 10% and 69% for predicting no change", "least_change_taken_as_resolved": "17%"}}}, "density_g_per_cm3": {"mean": 5.602, "standard_error": 0.063, "cells": 6}, "youngs_modulus_gpa": {"mean": 103.425, "standard_error": 4.686, "cells": 6}, "refractive_index": {"mean": 2.09, "standard_error": 0.011, "cells": 4}, "static_dielectric_constant": {"mean": 13.529, "standard_error": 0.909, "cells": 4}, "mean_coordination": {"mean": 4.486, "standard_error": 0.033, "cells": 6}, "mean_bond_length_angstrom": {"mean": 2.014, "standard_error": 0.005, "cells": 6}, "formation_energy_ev_per_atom": {"mean": -1.765, "standard_error": 0.01, "cells": 6}, "reuss_lower_bound_on_youngs_modulus_gpa": 96.398, "neighbours": {"Ga": {"O": {"number": 4.278, "median_distance_angstrom": 1.87}}, "In": {"O": {"number": 5.5, "median_distance_angstrom": 2.164}}, "Mg": {"O": {"number": 4.88, "median_distance_angstrom": 2.031}}, "O": {"Ga": {"number": 0.478, "median_distance_angstrom": 1.87}, "In": {"number": 0.82, "median_distance_angstrom": 2.164}, "Mg": {"number": 0.379, "median_distance_angstrom": 2.031}, "Zn": {"number": 2.224, "median_distance_angstrom": 1.986}}, "Zn": {"O": {"number": 4.187, "median_distance_angstrom": 1.986}}}, "notes_on_the_results": {"remarks": ["HSE06's highest filled and lowest empty levels at Γ, which may be a defect's, lie 2.41, 2.60, 2.26, 2.36 eV apart in the cells. It puts the six levels on each side of the gap 1.22 eV further apart, on average, than r²SCAN does.", "No Tauc gap is given, since the fitted line ends below the cells' lowest transitions.", "The cells' own indices are 2.111, 2.080, 2.106, 2.063, and those cells' mean density is 5.590 g/cm³."]}, "run_times": ["r²SCAN response to a field in our DFT code, 4 runs (99 to 101 atoms): 27 to 29 s each on one H100."]}